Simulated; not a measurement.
{"formula": "Sr4V2O4(Se2O5)(SeO3)4", "space_group": "Fdd2", "property": "relaxed structure and ground state", "method": {"name": "optB86b-vdW", "program": "VASP 6.6.1", "in_general": "The crystal is relaxed with density functional theory in VASP, a plane-wave PAW code, using optB86b-vdW, a nonlocal van der Waals functional, with spin. DFT starts from a learned potential's guess (PET-MAD or PET-OMat) where that lies near the starting structure, and from the starting structure too where the guess goes far. A few collinear magnetic orders are tried wherever a moment survives, and the relaxation keeps the starting symmetry unless such an order lowers it. All this is at 0 K, for perfectly ordered crystals, without zero-point energy, spin–orbit coupling or a Hubbard U. VASP gives the energies, forces and stresses, and our own optimiser moves the atoms and the cell, with the stress corrected for the finite cutoff."}, "values": {"volume_Å3_per_atom": 14.73, "density_g_per_cm3": 4.31, "formation_energy_eV_per_atom": -1.913, "band_gap_eV": 2.65, "least_direct_gap_eV": 2.65, "magnetic_order": "none"}, "structure": {"cell": {"a": 12.169, "b": 25.033, "c": 12.763}, "sites": [["Sr", "16b", 0.1097, 0.2149, 0], ["Sr", "16b", 0.121, 0.3803, 0.981], ["V", "16b", 0.1071, 0.1312, 0.257], ["Se", "16b", 0.1004, 0.0597, 0.963], ["Se", "16b", 0.1077, 0.4524, 0.7259], ["Se", "16b", 0.122, 0.0277, 0.5039], ["O", "8a", 0, 0, 0.4349], ["O", "16b", 0.0181, 0.4262, 0.5371], ["O", "16b", 0.0307, 0.4066, 0.8], ["O", "16b", 0.0414, 0.2157, 0.5633], ["O", "16b", 0.0495, 0.0518, 0.8376], ["O", "16b", 0.0562, 0.1674, 0.1613], ["O", "16b", 0.0615, 0.0548, 0.612], ["O", "16b", 0.0664, 0.156, 0.4012], ["O", "16b", 0.0717, 0.2211, 0.8036], ["O", "16b", 0.0777, 0.3294, 0.4571], ["O", "16b", 0.0858, 0.3703, 0.1953]], "relaxed_in": "optB86b-vdW", "starting_structure": "a measured one from the Crystallography Open Database", "before_relaxation": {"space_group": "Fdd2", "cell": {"a": 12.158, "b": 25.161, "c": 12.859}, "sites": [["Sr", "16b", 0.1094, 0.2143, 0], ["Sr", "16b", 0.1212, 0.3794, 0.9769], ["V", "16b", 0.1055, 0.1305, 0.2555], ["Se", "16b", 0.098, 0.061, 0.9578], ["Se", "16b", 0.1099, 0.4502, 0.7235], ["Se", "16b", 0.1206, 0.0255, 0.5062], ["O", "8a", 0, 0, 0.4412], ["O", "16b", 0.0166, 0.4251, 0.53], ["O", "16b", 0.0352, 0.4066, 0.7971], ["O", "16b", 0.0388, 0.2139, 0.5562], ["O", "16b", 0.0476, 0.0522, 0.8357], ["O", "16b", 0.0553, 0.1654, 0.1604], ["O", "16b", 0.0653, 0.0527, 0.6126], ["O", "16b", 0.0691, 0.1548, 0.3994], ["O", "16b", 0.0763, 0.2198, 0.8026], ["O", "16b", 0.0809, 0.3288, 0.4579], ["O", "16b", 0.0894, 0.3703, 0.1901]]}}, "measured": ["Measured at an unlisted temperature: a = 12.158 Å, b = 25.161 Å and c = 12.859 Å (Yeon et al., Inorganic Chemistry, 2011; COD 4327890). The relaxed volume is 1.2% smaller. In the measured cell, the relaxed fractional coordinates put every atom within 0.11 Å of its measured place."], "notes_on_the_results": {"notes": ["Relaxed Sr₄V₂O₄(Se₂O₅)(SeO₃)₄: space group Fdd2, 66 atoms in the primitive cell, 14.73 Å³ per atom, 4.31 g/cm³", "Neighbours: Sr1 has 9 O (7 at 2.46 to 2.68 and 2 at 3.01 to 3.06 Å). Sr2 has 10 O (7 at 2.55 to 2.78 and 3 at 3.21 to 3.29 Å) [1 more O at 3.39 Å]. V has 5 O (2 at 1.64 to 1.65 and 3 at 1.93 to 2.00 Å, the nearest two 109° apart). Se1, Se2 and Se3 have 3 O at 1.69 to 1.86 Å [SeO₃ trigonal pyramid]. O1 has 2 Se at 1.86 Å (123° apart). O2 has 1 Se at 1.76 Å and 1 V at 1.93 Å (Se–O–V 131°). O3 and O8 have 1 Se at 1.76 Å, 1 V at 2.00 Å (Se–O–V 125 to 127°) and 1 Sr at 2.64 to 2.66 Å. O4 has 1 Se at 1.69 Å and 3 Sr (1 at 2.65, 1 at 3.21 and 1 at 3.29 Å). O5 and O11 have 1 Se at 1.72 to 1.73 Å and 3 Sr at 2.56 to 2.78 Å. O6 and O10 have 1 V at 1.64 to 1.65 Å and 1 Sr at 2.46 to 2.59 Å. O7 has 1 Se at 1.71 Å and 4 Sr (1 at 2.56 and 3 at 3.01 to 3.22 Å). O9 has 1 Se at 1.70 Å and 2 Sr at 2.55 Å. The shortest Sr–Se distance is 3.47 Å, Sr–Sr 3.84 Å and Sr–V 3.89 Å.", "DFT ends in this structure both from the starting structure and from a learned potential's guess.", "Formation energy: −1.913 eV per atom, from fcc Sr (space group Fm-3m), bcc V (space group Im-3m), trigonal Se (space group P3_121) and O₂ molecules.", "Magnetism: no moments survive from a start with parallel spins.", "Band gap (optB86b-vdW): 2.65 eV, direct, at Γ. The conduction bands are as low at the zone-boundary point k = (0.5, 0.5, 0.5), to within 0.01 eV. Here k is in the reciprocal axes of the conventional cell."]}, "run_times": {"this_calculation": ["The learned potential PET-OMat, first guess at the structure, which DFT may not use (66 atoms): 19 s on 4 vCPUs (AMD EPYC).", "VASP, optB86b-vdW single point, 3 runs (66 atoms): from 9.7 min (9 k-points, spin-polarised, light settings) to 21 min (32 k-points) on 32 vCPUs, summing to 45 min.", "The learned potential PET-OMat, finite-difference Hessian to precondition DFT's relaxation, 2 runs (66 atoms): 36 to 38 s each on 4 vCPUs (AMD EPYC).", "VASP, optB86b-vdW relaxation, 2 runs (66 atoms, 9 k-points): 37 min (8 steps) and 40 min (7 steps) on 32 vCPUs (AMD EPYC).", "VASP, optB86b-vdW single point with band energies (66 atoms, 9 k-points, bands at 53 k-points): 54 min on 32 vCPUs (AMD EPYC).", "Together these used 94 vCPU-hours."]}}